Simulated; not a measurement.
{"formula": "BaAsSe3", "space_group": "P2_1/c", "property": "point defect", "of": {"defect": "O on Se's site", "site": ["Se", "4e", 0.1269, 0.1938, 0.9536]}, "method": {"name": "HSE06 supercell at one k-point, with the atoms held where r²SCAN+rVV10 left them after a search in PBEsol, and corrected for its size", "program": "VASP 6.6.1, with our DFT code for the band gap and the permittivities, and pydefect 0.10.1 for the correction", "known_error": "This sort of defect wasn't checked systematically, but donors' levels deeper than 0.1 eV were 0.3 eV from measured ones on average, and anion vacancies' 0.5 eV; it binds localised holes less deeply than our study in r²SCAN, by up to 2 eV in the widest gaps."}, "notes": ["Charges from +2 to −2 were calculated, in a supercell of 60 atoms whose images lie 10.9 Å apart. There, at one mean-value k-point, away from Γ, VASP relaxed 20 defect structures with PBEsol, and then, with r²SCAN+rVV10, the best at each charge that the defect held. A relaxation stops, often at its first step in the second functional, once it is predicted to gain under 4 meV more in the first or 8 meV in the second, and that gain is counted. One that runs out of steps may have up to 50 meV left. The size correction (after Kumagai and Oba) uses a static permittivity of 9.6 to 11.0 by axis. Of three sites it is on the one that is lowest at a charge of 0, by 0.24 and 0.37 eV in PBEsol. Its other charges were started only there, and on another site its levels may differ.", "An electron that might trap itself beside it wasn't sought. Only the nearest neighbours are listed, so longer bonds may be left out.", "The remaining notes are on the crystal's structure and ground state.", "The gap in r²SCAN+rVV10 is typically 20 to 30% too narrow, by our tests."], "caution": "Some of these results are doubtful; see the notes after them.", "structure": {"cell": {"a": 7.187, "b": 8.158, "c": 12.392, "beta": 124.15}, "sites": [["Ba", "4e", 0.207, 0.1025, 0.2495], ["As", "4e", 0.1257, 0.614, 0.067], ["Se", "4e", 0.1269, 0.1938, 0.9536], ["Se", "4e", 0.2936, 0.7083, 0.965], ["Se", "4e", 0.3602, 0.5047, 0.2722]], "relaxed_in": "r²SCAN+rVV10", "starting_structure": "a calculated one from the Alexandria database"}, "values": {"host_band_gap_eV": 2.42, "stable_charges": null, "transition_levels": [{"charges": "0/-2", "above_valence_band_eV": null, "below_conduction_band_eV": null}]}, "ground_state": {"method": "r²SCAN+rVV10", "program": "our DFT code", "energy_above_hull_meV_per_atom": 11, "magnetic_order": "none"}, "notes_on_the_results": {"notes": ["VASP then ran HSE06 on four of the defect's structures and on the perfect cell, with the atoms held. Those are the states that were stable in r²SCAN or might become so, and the hybrid hasn't tested any other charge. The valence-band top is the perfect cell's highest level, moved by r²SCAN's step from its k-point to the true top, and the gap of 2.4 eV is HSE06's by our DFT code.", "The study in r²SCAN has these doubts. At a charge of −2, but for the move of the conduction-band bottom to HSE06's, electrons are bound hardly more deeply than in the perfect crystal, if at all, and may lie on the host. So that charge isn't counted. Whether a charge more negative than 0 is stable isn't known, since that turns on an energy that this method can't give. The hybrid ran only on its structures, so a level beside a charge of −2 isn't settled here either.", "As the Fermi level rises through the gap, the defect's charge seems to go from 0 to −2. (0/−2) isn't settled, and came out 2.26 eV above the valence-band top and 0.15 eV below the conduction-band bottom. It takes more than one electron at once (negative U), and there the charge −1 lies 0.21 eV higher. No positive state was found to be stable in the gap.", "Counting from the valence-band top, the study from r²SCAN+rVV10's energies, in the same gap, has (+1/0) at 0.04 eV; (0/−2) at 2.12 eV. That study's energy at a charge of +1 isn't plain r²SCAN's, whose self-interaction tends to spread a carrier. The trapped hole's energy is taken from its orbital, as calculated in the same structure without that carrier. Not all of that study's levels are settled.", "At a charge of 0, it has 1 As at 1.72 Å, where Se had 1 As at 2.30 Å, and lies 0.9 Å off the site. At a charge of −2, it has 1 As at 1.76 Å, where Se had 1 As at 2.30 Å, and lies 1.1 Å off the site, and one As atom has moved 0.8 Å towards the defect's site.", "In HSE06 some of the charge is in a band at a charge of +1, so that state is left out.", "That near the conduction-band bottom, and at so high a charge, (0/−2) may not lie in the gap at all, given the error of the correction for the cell's size.", "HSE06 often makes so wide a gap too narrow, by a few tenths of an eV or, in the widest, by over 2 eV, so levels may lie further from one edge or both than is given, and one just inside the true gap may be missed."]}, "run_times": {"this_property": ["Our DFT code, r²SCAN single point (20 atoms, 24 k-points): 21 s on 4 vCPUs (AMD EPYC).", "Our DFT code, r²SCAN single point (20 atoms, 72 k-points): 15 s on 16 vCPUs (AMD EPYC).", "Our DFT code, r²SCAN single point with band energies, 4 runs (20 atoms): from 12 s (36 k-points, bands at 4 k-points) to 21 s (24 k-points, bands at 36 k-points) on 16 vCPUs (AMD EPYC), summing to 71 s.", "Our DFT code, HSE06 single point with band energies (20 atoms, 24 k-points, bands at 5 k-points): 5.6 min on 32 vCPUs (AMD EPYC).", "Our DFT code, r²SCAN DFPT Γ-point phonons, permittivity and Born charges with their ground state (20 atoms, 24 k-points, further k-points of its own for the field's response): 2.4 min on 16 vCPUs (AMD EPYC).", "pydefect, finite-size charge corrections, 23 runs: 2 to 5 s each on 4 vCPUs (AMD EPYC), summing to 52 s.", "Its runs, timed or not, include those on the perfect crystal, and the semilocal search for the defect's structures."]}}